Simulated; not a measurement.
{"formula": "HfTa(PO4)3", "space_group": "R3c", "property": "Bader charges", "method": {"name": "r²SCAN, with Bader's analysis of the density", "program": "our DFT code", "known_error": "In our tests on over 100 crystals, our DFT code's and VASP's mean charges of an element differed by 0.01 e in the median, and by about 0.3 e at most, in perchlorates, where our DFT code's match a calculation with all the electrons."}, "notes": ["Sites are numbered by element in the order of the structure's list, and are given only where an element's atoms differ by 0.05 e or more.", "A Bader charge is not an oxidation state: in a salt it's usually smaller, and in an alloy it also counts how the atoms share the space.", "Our own script averages the atoms' charges, and gives any maximum of the density on a bond between two like atoms of a non-metal or metalloid to those atoms.", "The values leave out spin–orbit coupling.", "The remaining notes are on the crystal's structure and ground state.", "In a wide-gap oxide of Ti, V, Nb, Ta, Mo or W, the gap in r²SCAN is typically 0 to 15% below the measured edge of absorption, by our tests."], "values": {"mean_charges_e": {"Hf": 2.88, "Ta": 3.18, "P": 3.93, "O": -1.49}, "charges_of_unlike_sites_e": {"O1": -1.52, "O2": -1.44, "O3": -1.51, "O4": -1.47}, "mean_basin_volumes_Å3": {"Hf": 9.8, "Ta": 9.0, "P": 2.7, "O": 16.7}}, "structure": {"cell": {"a": 8.774, "c": 22.51}, "sites": [["Hf", "6a", 0, 0, -0.0016], ["Ta", "6a", 0, 0, 0.215], ["P", "18b", 0.0564, 0.3805, 0.2745], ["O", "18b", 0.0225, 0.1966, 0.5534], ["O", "18b", 0.0445, 0.1999, 0.2649], ["O", "18b", 0.1447, 0.4601, 0.618], ["O", "18b", 0.1742, 0.4663, 0.3296]], "relaxed_in": "r²SCAN", "starting_structure": "a calculated one from the Materials Project"}, "ground_state": {"method": "r²SCAN", "program": "our DFT code", "energy_above_hull_meV_per_atom": 0, "magnetic_order": "none"}, "notes_on_the_results": {"notes": ["The basins leave out 9% of the cell, where the density is under 0.001 electrons per bohr³."]}, "run_times": {"this_property": ["Our DFT code, r²SCAN single point with Bader charges (34 atoms, 108 k-points): 32 s on 16 vCPUs (AMD EPYC)."]}}